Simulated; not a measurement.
{"series": "HfO2 with 4 Sc on cation sites and 2 anion vacancies, in a cell of 32 formula units, as a (001) film", "what_changes": "the strain", "about": "These values are gathered from the members' own records, and the series may have further members that aren't given here. A pair of members is compared in the methods that have both. The methods disagree on it if two put it in opposite orders, each by more than any stated margin, and it's otherwise too close to tell if one is within that margin. Signs are counted likewise. A percentage is null where the mean size is within the margin. Agreement between methods doesn't show that they're right.", "quantities": [{"quantity": "the monoclinic (P2₁/c) phase's energy over that of the polar phase in the film's named orientation, in meV per formula unit", "methods_and_checks": ["DFT, from structures that the learned potential PET-MAD proposed. Each semilocal functional has its own relaxations, and any other method is a single point on those of r²SCAN+rVV10. A film is a bulk cell, strained from its own composition's stress-free polar phase. This phase takes its lowest orientation on that plane in r²SCAN+rVV10, while the polar one that it's set against isn't turned. The other methods mostly keep that orientation, which needn't be their lowest. The nearest checks against measurements follow, for r²SCAN+rVV10. The tetragonal phase's energy over the monoclinic's at 0 K, against the heats of that change in hot HfO2 and ZrO2: 28% too high on 2 values (mark 30%); the change is 98% off. This missed our marks. Whether the dopants with which one lab found a high remanent polarisation (Y, La, Sr, Ba, Nd, Sm and Er) favour polar over monoclinic HfO2, at 6.25%, more than those with a low one (Al, Ga, In, Mg, Co and Ni): 42 of 42 pairs go the right way. This met our marks. The order within either group wasn't tested. Which way HfO2's phases move with more Y, Sr, Ba, Mg or Ce, against experiment: 5 of 6 go the right way. This met our marks. The wrong one is Mg's."], "members": [{"member": "-2%", "r²SCAN": -41.9, "PBEsol": -40.0, "LDA": -28.1, "HSE06": -46.4}, {"member": "0%", "r²SCAN": -48.6, "PBEsol": -48.4, "LDA": -38.2, "HSE06": -53.9}, {"member": "2%", "r²SCAN": -91.8, "PBEsol": -88.9, "LDA": -79.5, "HSE06": -92.6}]}, {"quantity": "the tetragonal (P4₂/nmc) phase's energy over that of the polar phase in the film's named orientation, in meV per formula unit", "methods_and_checks": ["DFT, from structures that the learned potential PET-MAD proposed. Each semilocal functional has its own relaxations, and any other method is a single point on those of r²SCAN+rVV10. A film is a bulk cell, strained from its own composition's stress-free polar phase. This phase takes its lowest orientation on that plane in r²SCAN+rVV10, while the polar one that it's set against isn't turned. The other methods mostly keep that orientation, which needn't be their lowest. The nearest checks against measurements follow, for r²SCAN+rVV10. The tetragonal phase's energy over the monoclinic's at 0 K, against the heats of that change in hot HfO2 and ZrO2: 28% too high on 2 values (mark 30%); the change is 98% off. This missed our marks. Whether the dopants with which one lab found a high remanent polarisation (Y, La, Sr, Ba, Nd, Sm and Er) favour polar over monoclinic HfO2, at 6.25%, more than those with a low one (Al, Ga, In, Mg, Co and Ni): 42 of 42 pairs go the right way. This met our marks. The order within either group wasn't tested. Which way HfO2's phases move with more Y, Sr, Ba, Mg or Ce, against experiment: 5 of 6 go the right way. This met our marks. The wrong one is Mg's."], "members": [{"member": "-2%", "r²SCAN": 5.0, "PBEsol": -1.4, "LDA": -12.5, "HSE06": -6.9}, {"member": "0%", "note": "Its own record lists a doubt. The cell that is listed as tetragonal is so only on average. It has distorted with the cell's own period, and only 38% of the Hf and Zr that could have eight bonds keep them. An undistorted tetragonal phase would lie higher.", "r²SCAN": 16.7, "PBEsol": 13.6, "LDA": 10.0}, {"member": "2%", "note": "Its own record lists a doubt. The cell that is listed as tetragonal is so only on average. It has distorted with the cell's own period, and only 19% of the Hf and Zr that could have eight bonds keep them. An undistorted tetragonal phase would lie higher. In r²SCAN, the tetragonal phase distorted past our own limits for counting it as that phase. In PBEsol, the tetragonal phase distorted past our own limits for counting it as that phase.", "LDA": 16.9, "HSE06": 9.8}]}, {"quantity": "the best-oriented polar phase's energy over that of the polar phase in the film's named orientation, in meV per formula unit", "methods_and_checks": ["DFT, from structures that the learned potential PET-MAD proposed. Each semilocal functional has its own relaxations, and any other method is a single point on those of r²SCAN+rVV10. A film is a bulk cell, strained from its own composition's stress-free polar phase. This phase takes its lowest orientation on that plane in r²SCAN+rVV10, while the polar one that it's set against isn't turned. The other methods mostly keep that orientation, which needn't be their lowest. The nearest checks against measurements follow, for r²SCAN+rVV10. The tetragonal phase's energy over the monoclinic's at 0 K, against the heats of that change in hot HfO2 and ZrO2: 28% too high on 2 values (mark 30%); the change is 98% off. This missed our marks. Whether the dopants with which one lab found a high remanent polarisation (Y, La, Sr, Ba, Nd, Sm and Er) favour polar over monoclinic HfO2, at 6.25%, more than those with a low one (Al, Ga, In, Mg, Co and Ni): 42 of 42 pairs go the right way. This met our marks. The order within either group wasn't tested. Which way HfO2's phases move with more Y, Sr, Ba, Mg or Ce, against experiment: 5 of 6 go the right way. This met our marks. The wrong one is Mg's."], "members": [{"member": "-2%", "r²SCAN": -24.2, "PBEsol": -23.7, "LDA": -24.8, "HSE06": -32.5}, {"member": "0%", "r²SCAN+rVV10": 0.0, "r²SCAN": 0.0, "PBEsol": 0.0, "LDA": 0.0, "HSE06": 0.0}, {"member": "2%", "PBEsol": -11.1, "LDA": -10.9, "HSE06": -9.4}]}, {"quantity": "the polar phase's gap, in eV", "methods_and_checks": ["DFT, from structures that the learned potential PET-MAD proposed. Each semilocal functional has its own relaxations, and any other method is a single point on those of r²SCAN+rVV10. A film is a bulk cell, strained from its own composition's stress-free polar phase. The gap counts a defect's level. The nearest checks against measurements follow. The HSE06 gap, against a film of Hf0.5Zr0.5O2: 6% too high on 1 value (mark 10%). This met our marks."], "members": [{"member": "-2%", "r²SCAN+rVV10": 4.26, "r²SCAN": 4.32, "PBEsol": 3.78, "LDA": 3.75, "HSE06": 5.4}, {"member": "0%", "r²SCAN+rVV10": 4.33, "r²SCAN": 4.38, "PBEsol": 3.84, "LDA": 3.82, "HSE06": 5.44}, {"member": "2%", "r²SCAN+rVV10": 4.35, "r²SCAN": 4.43, "PBEsol": 3.87, "LDA": 3.83, "HSE06": 5.46}], "agreement": {"margin": 0.03, "all methods": {"on_each_member's_sign": {"agree": 3, "disagree": 0}, "on_each_pair's_order": {"agree": 2, "disagree": 0, "too_close_to_tell": 1}}, "r²SCAN against r²SCAN+rVV10": {"on_each_member's_sign": {"agree": 3, "disagree": 0}, "on_each_pair's_order": {"agree": 2, "disagree": 0, "too_close_to_tell": 1}, "mean_difference": 0.0633, "mean_absolute_difference_as_percent_of_the_mean_size": 1.5, "mean_absolute_difference_in_changes_between_members_as_percent_of_their_mean_size": 33.3}, "PBEsol against r²SCAN+rVV10": {"on_each_member's_sign": {"agree": 3, "disagree": 0}, "on_each_pair's_order": {"agree": 2, "disagree": 0, "too_close_to_tell": 1}, "mean_difference": -0.483, "mean_absolute_difference_as_percent_of_the_mean_size": 11.2, "mean_absolute_difference_in_changes_between_members_as_percent_of_their_mean_size": 11.1}, "LDA against r²SCAN+rVV10": {"on_each_member's_sign": {"agree": 3, "disagree": 0}, "on_each_pair's_order": {"agree": 2, "disagree": 0, "too_close_to_tell": 1}, "mean_difference": -0.513, "mean_absolute_difference_as_percent_of_the_mean_size": 11.9, "mean_absolute_difference_in_changes_between_members_as_percent_of_their_mean_size": 11.1}, "HSE06 against r²SCAN+rVV10": {"on_each_member's_sign": {"agree": 3, "disagree": 0}, "on_each_pair's_order": {"agree": 2, "disagree": 0, "too_close_to_tell": 1}, "mean_difference": 1.12, "mean_absolute_difference_as_percent_of_the_mean_size": 26.0, "mean_absolute_difference_in_changes_between_members_as_percent_of_their_mean_size": 33.3}}}, {"quantity": "the barrier to uniform reversal by the tetragonal structure, in meV per formula unit", "methods_and_checks": ["DFT, from structures that the learned potential PET-MAD proposed. Each semilocal functional has its own relaxations, and any other method is a single point on those of r²SCAN+rVV10. A film is a bulk cell, strained from its own composition's stress-free polar phase. A barrier is its top over the starting state, so it leaves out the larger climb from any lower structure on the way. Barriers have no measured values. The nearest checks against measurements follow, for r²SCAN+rVV10. The steepest slope of a uniform reversal's energy against its polarisation, on the route where it's least, against the coercive fields along c of (111) HfO2 films with Ce, Y or Zr: 7.7 times as large on 5 values (mark 50%). This missed our marks. Films switch by nuclei and moving walls."], "members": [{"member": "-2%", "r²SCAN+rVV10": 54.7, "r²SCAN": 56.4, "PBEsol": 51.7, "LDA": 46.3, "HSE06": 50.0}, {"member": "0%", "r²SCAN+rVV10": 59.0, "r²SCAN": 59.8, "PBEsol": 56.8, "LDA": 54.1, "HSE06": 56.8}, {"member": "2%", "note": "Its own record lists a doubt. In r²SCAN the band by the tetragonal structure settled on another way than in r²SCAN+rVV10, so its top (68.9 meV per formula unit) isn't counted as this route's barrier. In PBEsol the band by the tetragonal structure settled on another way than in r²SCAN+rVV10, so its top (69.9 meV per formula unit) isn't counted as this route's barrier.", "r²SCAN+rVV10": 73.6, "LDA": 76.6, "HSE06": 70.0}], "agreement": {"margin": 2.0, "all methods": {"on_each_member's_sign": {"agree": 3, "disagree": 0}, "on_each_pair's_order": {"agree": 3, "disagree": 0}}, "LDA against r²SCAN+rVV10": {"on_each_member's_sign": {"agree": 3, "disagree": 0}, "on_each_pair's_order": {"agree": 3, "disagree": 0}, "mean_difference": -3.43, "mean_absolute_difference_as_percent_of_the_mean_size": 8.7, "mean_absolute_difference_in_changes_between_members_as_percent_of_their_mean_size": 60.3}, "HSE06 against r²SCAN+rVV10": {"on_each_member's_sign": {"agree": 3, "disagree": 0}, "on_each_pair's_order": {"agree": 3, "disagree": 0}, "mean_difference": -3.5, "mean_absolute_difference_as_percent_of_the_mean_size": 5.6, "mean_absolute_difference_in_changes_between_members_as_percent_of_their_mean_size": 13.2}, "r²SCAN against r²SCAN+rVV10": {"on_each_member's_sign": {"agree": 2, "disagree": 0}, "on_each_pair's_order": {"agree": 1, "disagree": 0}, "mean_difference": 1.25, "mean_absolute_difference_as_percent_of_the_mean_size": 2.2, "mean_absolute_difference_in_changes_between_members_as_percent_of_their_mean_size": 20.9}, "PBEsol against r²SCAN+rVV10": {"on_each_member's_sign": {"agree": 2, "disagree": 0}, "on_each_pair's_order": {"agree": 1, "disagree": 0}, "mean_difference": -2.6, "mean_absolute_difference_as_percent_of_the_mean_size": 4.6, "mean_absolute_difference_in_changes_between_members_as_percent_of_their_mean_size": 18.6}}}, {"quantity": "the barrier to uniform reversal across the cation planes, in meV per formula unit", "methods_and_checks": ["DFT, from structures that the learned potential PET-MAD proposed. Each semilocal functional has its own relaxations, and any other method is a single point on those of r²SCAN+rVV10. A film is a bulk cell, strained from its own composition's stress-free polar phase. A barrier is its top over the starting state, so it leaves out the larger climb from any lower structure on the way. Barriers have no measured values. The nearest checks against measurements follow, for r²SCAN+rVV10. The steepest slope of a uniform reversal's energy against its polarisation, on the route where it's least, against the coercive fields along c of (111) HfO2 films with Ce, Y or Zr: 7.7 times as large on 5 values (mark 50%). This missed our marks. Films switch by nuclei and moving walls."], "members": [{"member": "-2%", "note": "Its own record lists a doubt. On the route across the cation planes, in r²SCAN+rVV10, r²SCAN, PBEsol and LDA, an atom ends on another site than its own, as when it fills a vacancy. That hop is part of the route's energies and of the charge that it moves.", "r²SCAN+rVV10": 152.8, "r²SCAN": 157.2, "PBEsol": 148.8, "LDA": 156.0, "HSE06": 168.6}, {"member": "0%", "r²SCAN+rVV10": 158.1, "r²SCAN": 166.6, "PBEsol": 154.8, "LDA": 156.3, "HSE06": 180.0}, {"member": "2%", "note": "Its own record lists a doubt. On the route across the cation planes, in r²SCAN+rVV10, r²SCAN, PBEsol and LDA, an atom ends on another site than its own, as when it fills a vacancy. That hop is part of the route's energies and of the charge that it moves.", "r²SCAN+rVV10": 164.0, "r²SCAN": 176.6, "PBEsol": 160.6, "LDA": 156.1, "HSE06": 192.3}], "agreement": {"margin": 2.0, "all methods": {"on_each_member's_sign": {"agree": 3, "disagree": 0}, "on_each_pair's_order": {"agree": 0, "disagree": 0, "too_close_to_tell": 3}}, "r²SCAN against r²SCAN+rVV10": {"on_each_member's_sign": {"agree": 3, "disagree": 0}, "on_each_pair's_order": {"agree": 3, "disagree": 0}, "mean_difference": 8.5, "mean_absolute_difference_as_percent_of_the_mean_size": 5.4, "mean_absolute_difference_in_changes_between_members_as_percent_of_their_mean_size": 73.2}, "PBEsol against r²SCAN+rVV10": {"on_each_member's_sign": {"agree": 3, "disagree": 0}, "on_each_pair's_order": {"agree": 3, "disagree": 0}, "mean_difference": -3.57, "mean_absolute_difference_as_percent_of_the_mean_size": 2.3, "mean_absolute_difference_in_changes_between_members_as_percent_of_their_mean_size": 6.3}, "LDA against r²SCAN+rVV10": {"on_each_member's_sign": {"agree": 3, "disagree": 0}, "on_each_pair's_order": {"agree": 0, "disagree": 0, "too_close_to_tell": 3}, "mean_difference": -2.17, "mean_absolute_difference_as_percent_of_the_mean_size": 2.7, "mean_absolute_difference_in_changes_between_members_as_percent_of_their_mean_size": 99.1}, "HSE06 against r²SCAN+rVV10": {"on_each_member's_sign": {"agree": 3, "disagree": 0}, "on_each_pair's_order": {"agree": 3, "disagree": 0}, "mean_difference": 22.0, "mean_absolute_difference_as_percent_of_the_mean_size": 13.9, "mean_absolute_difference_in_changes_between_members_as_percent_of_their_mean_size": 111.6}}}, {"quantity": "the barrier on the lowest free path found, in meV per formula unit", "methods_and_checks": ["DFT, from structures that the learned potential PET-MAD proposed. Each semilocal functional has its own relaxations, and any other method is a single point on those of r²SCAN+rVV10. A film is a bulk cell, strained from its own composition's stress-free polar phase. A barrier is its top over the starting state, so it leaves out the larger climb from any lower structure on the way. On a free path the rows of atoms needn't reverse in step, so its barrier depends on the cell's size. The main method is r²SCAN+rVV10. The other methods have only the saddle that is highest in the main one. Barriers have no measured values. The nearest checks against measurements follow, for r²SCAN+rVV10. The steepest slope of a uniform reversal's energy against its polarisation, on the route where it's least, against the coercive fields along c of (111) HfO2 films with Ce, Y or Zr: 7.7 times as large on 5 values (mark 50%). This missed our marks. Films switch by nuclei and moving walls."], "members": [{"member": "-2%", "note": "The free path began as the route across the cation planes. Its own record lists a doubt. On the route across the cation planes, in r²SCAN+rVV10, r²SCAN, PBEsol and LDA, an atom ends on another site than its own, as when it fills a vacancy. That hop is part of the route's energies and of the charge that it moves. In PET-MAD the free path passes through a structure 39 meV per formula unit below both polar states. The barrier that is given counts from the start, and the climb out of that structure is larger.", "r²SCAN+rVV10": 26.1, "r²SCAN": 26.6, "PBEsol": 23.5, "LDA": 24.6, "HSE06": 26.3}, {"member": "0%", "note": "Its own record lists a doubt. In PET-MAD the free path passes through a structure 47 meV per formula unit below both polar states. The barrier that is given counts from the start, and the climb out of that structure is larger.", "r²SCAN+rVV10": 26.7, "r²SCAN": 18.6, "PBEsol": 16.8, "LDA": 25.5, "HSE06": 18.8}, {"member": "2%", "note": "The free path began as the route across the cation planes. Its own record lists a doubt. On the route across the cation planes, in r²SCAN+rVV10, r²SCAN, PBEsol and LDA, an atom ends on another site than its own, as when it fills a vacancy. That hop is part of the route's energies and of the charge that it moves. In PET-MAD the free path passes through a structure 71 meV per formula unit below both polar states. The barrier that is given counts from the start, and the climb out of that structure is larger.", "r²SCAN+rVV10": 23.9, "r²SCAN": 24.3, "PBEsol": 23.1, "LDA": 24.3, "HSE06": 25.1}], "agreement": {"margin": 2.0, "all methods": {"on_each_member's_sign": {"agree": 3, "disagree": 0}, "on_each_pair's_order": {"agree": 0, "disagree": 1, "too_close_to_tell": 2}}, "r²SCAN against r²SCAN+rVV10": {"on_each_member's_sign": {"agree": 3, "disagree": 0}, "on_each_pair's_order": {"agree": 1, "disagree": 1, "too_close_to_tell": 1}, "mean_difference": -2.4, "mean_absolute_difference_as_percent_of_the_mean_size": 11.7, "mean_absolute_difference_in_changes_between_members_as_percent_of_their_mean_size": null}, "PBEsol against r²SCAN+rVV10": {"on_each_member's_sign": {"agree": 3, "disagree": 0}, "on_each_pair's_order": {"agree": 0, "disagree": 1, "too_close_to_tell": 2}, "mean_difference": -4.43, "mean_absolute_difference_as_percent_of_the_mean_size": 17.3, "mean_absolute_difference_in_changes_between_members_as_percent_of_their_mean_size": null}, "LDA against r²SCAN+rVV10": {"on_each_member's_sign": {"agree": 3, "disagree": 0}, "on_each_pair's_order": {"agree": 0, "disagree": 0, "too_close_to_tell": 3}, "mean_difference": -0.767, "mean_absolute_difference_as_percent_of_the_mean_size": 4.0, "mean_absolute_difference_in_changes_between_members_as_percent_of_their_mean_size": null}, "HSE06 against r²SCAN+rVV10": {"on_each_member's_sign": {"agree": 3, "disagree": 0}, "on_each_pair's_order": {"agree": 0, "disagree": 1, "too_close_to_tell": 2}, "mean_difference": -2.17, "mean_absolute_difference_as_percent_of_the_mean_size": 12.1, "mean_absolute_difference_in_changes_between_members_as_percent_of_their_mean_size": null}}}, {"quantity": "the polarisation that reverses by the tetragonal structure, in μC/cm²", "methods_and_checks": ["DFT, from structures that the learned potential PET-MAD proposed. Each semilocal functional has its own relaxations, and any other method is a single point on those of r²SCAN+rVV10. A film is a bulk cell, strained from its own composition's stress-free polar phase. The nearest checks against measurements follow, for r²SCAN+rVV10. The polarisation by the tetragonal route, against spontaneous ones inferred from Y-doped HfO2 films: 12% off on 3 values (mark 20%). This met our marks. That polarisation, against √3 times the remanent one of (111) HfO2 films with Ce, Y or Zr: 2.1 times as large on 5 values (mark 20%); the changes are 46% off; 2 of 2 go the right way. This missed our marks. A remanent value counts only the part of a film that is polar and switches."], "members": [{"member": "-2%", "r²SCAN+rVV10": 46.7, "r²SCAN": 45.8, "PBEsol": 47.1, "LDA": 47.7}, {"member": "0%", "r²SCAN+rVV10": 43.0, "r²SCAN": 41.8, "PBEsol": 43.6, "LDA": 45.2}, {"member": "2%", "r²SCAN+rVV10": 43.2, "r²SCAN": 40.9, "PBEsol": 43.7, "LDA": 46.9}], "agreement": {"margin": 0.3, "all methods": {"on_each_member's_sign": {"agree": 3, "disagree": 0}, "on_each_pair's_order": {"agree": 2, "disagree": 1}}, "r²SCAN against r²SCAN+rVV10": {"on_each_member's_sign": {"agree": 3, "disagree": 0}, "on_each_pair's_order": {"agree": 2, "disagree": 0, "too_close_to_tell": 1}, "mean_difference": -1.47, "mean_absolute_difference_as_percent_of_the_mean_size": 3.3, "mean_absolute_difference_in_changes_between_members_as_percent_of_their_mean_size": 37.8}, "PBEsol against r²SCAN+rVV10": {"on_each_member's_sign": {"agree": 3, "disagree": 0}, "on_each_pair's_order": {"agree": 2, "disagree": 0, "too_close_to_tell": 1}, "mean_difference": 0.5, "mean_absolute_difference_as_percent_of_the_mean_size": 1.1, "mean_absolute_difference_in_changes_between_members_as_percent_of_their_mean_size": 5.4}, "LDA against r²SCAN+rVV10": {"on_each_member's_sign": {"agree": 3, "disagree": 0}, "on_each_pair's_order": {"agree": 2, "disagree": 0, "too_close_to_tell": 1}, "mean_difference": 2.3, "mean_absolute_difference_as_percent_of_the_mean_size": 5.2, "mean_absolute_difference_in_changes_between_members_as_percent_of_their_mean_size": 73.0}}}, {"quantity": "the polarisation that reverses across the cation planes, in μC/cm²", "methods_and_checks": ["DFT, from structures that the learned potential PET-MAD proposed. Each semilocal functional has its own relaxations, and any other method is a single point on those of r²SCAN+rVV10. A film is a bulk cell, strained from its own composition's stress-free polar phase. The nearest checks against measurements follow, for r²SCAN+rVV10. The polarisation by the tetragonal route, against spontaneous ones inferred from Y-doped HfO2 films: 12% off on 3 values (mark 20%). This met our marks. That polarisation, against √3 times the remanent one of (111) HfO2 films with Ce, Y or Zr: 2.1 times as large on 5 values (mark 20%); the changes are 46% off; 2 of 2 go the right way. This missed our marks. A remanent value counts only the part of a film that is polar and switches."], "members": [{"member": "-2%", "note": "Its own record lists a doubt. On the route across the cation planes, in r²SCAN+rVV10, r²SCAN, PBEsol and LDA, an atom ends on another site than its own, as when it fills a vacancy. That hop is part of the route's energies and of the charge that it moves.", "r²SCAN+rVV10": 71.4, "r²SCAN": 71.7, "PBEsol": 71.1, "LDA": 72.0}, {"member": "0%", "r²SCAN+rVV10": 70.4, "r²SCAN": 70.9, "PBEsol": 69.8, "LDA": 70.1}, {"member": "2%", "note": "Its own record lists a doubt. On the route across the cation planes, in r²SCAN+rVV10, r²SCAN, PBEsol and LDA, an atom ends on another site than its own, as when it fills a vacancy. That hop is part of the route's energies and of the charge that it moves.", "r²SCAN+rVV10": 69.4, "r²SCAN": 70.9, "PBEsol": 68.8, "LDA": 67.8}], "agreement": {"margin": 0.3, "all methods": {"on_each_member's_sign": {"agree": 3, "disagree": 0}, "on_each_pair's_order": {"agree": 2, "disagree": 0, "too_close_to_tell": 1}}, "r²SCAN against r²SCAN+rVV10": {"on_each_member's_sign": {"agree": 3, "disagree": 0}, "on_each_pair's_order": {"agree": 2, "disagree": 0, "too_close_to_tell": 1}, "mean_difference": 0.767, "mean_absolute_difference_as_percent_of_the_mean_size": 1.1, "mean_absolute_difference_in_changes_between_members_as_percent_of_their_mean_size": 60.0}, "PBEsol against r²SCAN+rVV10": {"on_each_member's_sign": {"agree": 3, "disagree": 0}, "on_each_pair's_order": {"agree": 3, "disagree": 0}, "mean_difference": -0.5, "mean_absolute_difference_as_percent_of_the_mean_size": 0.7, "mean_absolute_difference_in_changes_between_members_as_percent_of_their_mean_size": 15.0}, "LDA against r²SCAN+rVV10": {"on_each_member's_sign": {"agree": 3, "disagree": 0}, "on_each_pair's_order": {"agree": 3, "disagree": 0}, "mean_difference": -0.433, "mean_absolute_difference_as_percent_of_the_mean_size": 1.2, "mean_absolute_difference_in_changes_between_members_as_percent_of_their_mean_size": 110.0}}}]}